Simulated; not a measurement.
{"formula": "MgIn2S4", "space_group": "Fd-3m", "property": "point defect", "of": {"defect": "Mg vacancy"}, "method": {"name": "r²SCAN supercell at one k-point, searched from several starting structures in PBEsol, corrected for its size, and set against HSE06's band edges", "program": "VASP 6.6.1, with our DFT code for the band edges and the permittivity, and pydefect 0.10.1 for the correction"}, "notes": ["At a charge of 0 or above, the vacancy's holes can bond the anions around it in many ways. So further starting structures brought those anions together, or moved one towards the empty site. The most promising new structures, if any, were also relaxed in r²SCAN, and count where it finds them clearly lower. A still lower one isn't ruled out.", "The remaining notes are on the crystal's structure and ground state.", "The gap in r²SCAN is typically 20 to 30% too narrow, by our tests."], "caution": "Some of these results are doubtful; see the notes after them.", "values": {"host_band_gap_eV": 2.75, "stable_charges": [4, 2, -2], "further_charges_may_be_stable": true, "transition_levels": [{"charges": "+4/+2", "above_valence_band_eV": 0.81, "below_conduction_band_eV": 1.94}, {"charges": "+2/-2", "above_valence_band_eV": 1.14, "below_conduction_band_eV": 1.61}], "formation_energy_with_fermi_level_at_valence_band_top_eV": {"+4": -2.3, "+2": -0.67, "+1": 0.98, "0": 2.29, "-2": 3.87}, "formation_energy_with_fermi_level_in_mid_gap_eV": 1.12, "growth_for_these_energies": {"favours_the_defect": "most", "chemical_potentials_from_elements_at_0_K_eV": {"Mg": -3.49}, "in_equilibrium_with": ["elemental S", "solid In₂S₃ from the Materials Project"]}, "opposite_growth": {"chemical_potentials_from_elements_at_0_K_eV": {"Mg": -2.19}, "in_equilibrium_with": ["solid MgS from the Materials Project", "solid InS from the Materials Project"], "adds_to_formation_energy_eV": 1.29}}, "structure": {"origin_choice": 2, "cell": {"a": 10.8}, "sites": [["Mg", "8a", 0.125, 0.125, 0.125], ["In", "16d", 0.5, 0.5, 0.5], ["S", "32e", 0.257, 0.257, 0.257]], "relaxed_in": "r²SCAN", "starting_structure": "a calculated one from the Materials Project"}, "ground_state": {"method": "r²SCAN", "program": "our DFT code", "energy_above_hull_meV_per_atom": 0, "magnetic_order": "none"}, "notes_on_the_results": {"notes": ["Charges from +4 to −2 were calculated, in a supercell of 56 atoms whose images lie 10.8 Å apart. There, at one mean-value k-point, away from Γ, VASP relaxed 41 defect structures with PBEsol, and then, with r²SCAN, the best at each charge that the defect held. A relaxation stops, often at its first step in the second functional, once it is predicted to gain under 4 meV more in the first or 8 meV in the second, and that gain is counted. One that runs out of steps may have up to 50 meV left. The size correction (after Kumagai and Oba) uses a static permittivity of 11.4.", "Aligned by the mean electrostatic potential, HSE06's valence-band top lies 0.38 eV below r²SCAN's, and its conduction-band bottom 0.17 eV above r²SCAN's, whose gap is 2.20 eV with the supercell's settings. Unless it is said below, a deep level stays put while those edges move, so its depth changes by that edge's shift.", "The level (+4/+2) is where those two charges cross, but the charge +3 may be stable between them, since no state was found that holds its electron, but with a calculated band mass of 0.44 free-electron masses that would be bound too tightly for a hydrogen-like model. The charge of +2 may not be stable at all, since the state at a charge of +3 may lie lower. The level (+2/−2) takes more than one electron at once (negative U), and there the charge +1 lies 0.52 eV higher, 0 lies 0.70 eV higher and −1 lies 0.34 eV higher with its hole self-trapped (and its self-interaction taken out).", "At a charge of −2, its 4 nearest S (at first 2.47 Å away) move about 0.05 Å outwards. At a charge of +2, one S atom nearby moves 2.5 Å, into the empty site, and then has 2 S at 2.08 Å. At a charge of +4, one S atom nearby moves 2.1 Å, into the empty site, and then has 2 S at 1.99 to 2.07 Å, while one other S atom moves 2.1 Å towards the site, and 4 atoms have between them formed 3 S–S bonds of 1.99 to 2.07 Å.", "At a charge of 0 it or the atoms near it can rearrange, but the best such structure that was found misses being stable by 0.70 eV where it comes nearest: one S atom nearby moves 1.7 Å towards the site, and then has 1 S at 2.06 Å.", "The following capture's numbers are only for information, and aren't settled, since one of its two states is never stable. At a charge of −1 the defect can capture an electron from the conduction-band bottom, which frees 1.96 eV. The atoms then move, by 3.0 amu^½ Å in mass-weighted distance, and give 0.47 eV to phonons, so the emission peaks at 1.48 eV. Of that relaxation, 0.17 eV is the correction for the cell's size, mostly for the ions' polarisation beyond it. The motion and its forces are only those within the cell. By the forces that set off that motion, the phonons' mean energy is 27 meV, and so the Huang–Rhys factor is 18. That makes the band 0.27 eV wide at half its height in the cold, and 0.38 eV at 300 K. The two states' parabolas cross 1.2 eV up, which is the classical barrier to capture without light. Any error in HSE06's gap passes into these energies. This capture is at the level (−1/−2), 0.79 eV above the valence-band top and 1.96 eV below the conduction-band bottom. That isn't among the levels above, since the state at a charge of −1 misses being stable by 0.34 eV where it comes nearest. In that state the hole traps itself. 54% of its orbital is on one S, with 18% in all on two more S nearby. The first S's 3 bonds to In, of 2.55 Å, lengthen by 0.08 Å.", "These further numbers aren't settled. A state at a charge of +3 isn't counted, since this method can't put a further, loosely held hole on the same footing as the trapped first one. If it is counted, then by r²SCAN's own states, at +4, +3, +2, +1, 0, −1 and −2, without the trapped one, the metastable (+4/+3) lies 1.10 eV above the valence-band top.", "With the Fermi level at the valence-band top, the formation energy is 3.07 eV at a charge of −1. By these runs that charge is never stable.", "With the Fermi level less than 0.57 eV above the valence-band top, or less than 0.82 eV below the conduction-band bottom, its energy is below zero, so it would form until it had pushed the Fermi level back.", "Only the nearest neighbours are listed, so longer bonds may be left out. HSE06 often makes so wide a gap too narrow, by a few tenths of an eV or, in the widest, by over 2 eV, so levels may lie further from one edge or both than is given, and one just inside the true gap may be missed. The edges' error also passes into the formation energies of charged states, and of those with a shallow or localised carrier.", "The remaining notes are on the crystal's structure and ground state.", "Only estimates put some other structures of this formula higher, so one may still be lower. They rest partly on a stored DFT result in our DFT code's r²SCAN+rVV10, shifted by a fit to the scale of our DFT code's r²SCAN, and partly on a structure that a learned potential relaxed, and DFT didn't."], "on_the_method": {"known_error": "This sort of defect wasn't checked systematically, but donors' levels deeper than 0.1 eV were 0.4 eV from measured ones on average, and anion vacancies' 0.6 eV; formation energies were 0.5 eV off for Schottky and Frenkel pairs, nearly all in halides, and a like calculation of neutral oxygen vacancies was 0.8 eV off."}}, "run_times": {"this_property": ["Our DFT code, r²SCAN single point (14 atoms, 3×3×3 k-mesh): 3 s on 4 vCPUs (Intel Xeon 6975P-C).", "Our DFT code, HSE06 single point with band energies (14 atoms, 3×3×3 k-mesh, bands at 1 k-point): 76 s on 16 vCPUs (AMD EPYC).", "Our DFT code, r²SCAN single point with band energies (14 atoms, 4×4×4 k-mesh, bands at 4 k-points): 6 s on 4 vCPUs (AMD EPYC).", "Our DFT code, r²SCAN DFPT Γ-point phonons, permittivity and Born charges with their ground state (14 atoms, 4×4×4 k-mesh, further k-points of its own for the field's response): 32 s on 16 vCPUs (AMD EPYC).", "pydefect, finite-size charge corrections, 46 runs: 1 to 5 s each on 4 vCPUs, summing to 1.9 min.", "Its runs, timed or not, include those on the perfect crystal, and any on an element, but not those behind its hull of competing phases."]}}